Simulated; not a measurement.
{"material": "P2₁3 CoSi(100) on P4/nmm TaMoN(001)", "family": "joints between two conductors", "design": {"substrate": "TaMoN", "film": "CoSi", "fit": 1}, "method": "One abrupt interface between two stoichiometric slabs in vacuum, at 0 K, with the film strained to the substrate. Indices are on the axes of each space group's standard setting. Each crystal was relaxed beforehand in r²SCAN+rVV10 in VASP. The learned potential PET-MAD ranked its faces and endings, and with D3 chose the arrangement, and but for magnetic metals and some other magnets set the film's thinning and inner displacements and each slab's far face, which DFT holds as they are. r²SCAN+rVV10 in our DFT code (PAW, 480 eV, dipole correction) relaxed up to 6 Å on each side of the interface, and the same atoms of each slab alone, for up to three pairs of endings. The values are those of the pair with the highest work of separation less the cost of its two cuts, which is the potential's less what the bare slabs gain in DFT.", "check_against_measurements": {"summary": "The works were compared with published values for 30 pairs. The 6 pairs of solid elements, whose values rest on estimated surface energies, were 0.27 J/m² off (root mean square), but the 24 of a metal on a carbide, nitride or boride, mostly measured as liquid drops and then raised by 28% (the median by which the solid metals' calculated surface energies exceed their liquids' measured surface tensions), were 1.3 J/m² too high on average, and their differences hardly beat predicting none (1.15 against 1.26 J/m²). The work functions of 41 faces, nearly all of elements, were 0.31 eV off, and 0.11 eV too low on average. Works between other compounds, and the distance, are unchecked. About a fifth of the library was added after this comparison: most of its magnets, ordered alloys and semimetals, every crystal of over 24 atoms, and those with Pr, Nd or a noble gas.", "properties": {"work of separation": {"bar": "missed, with an error in a change of 1.18 J/m², against a bar of 0.45 and 1.44 for predicting no change", "least_change_taken_as_resolved": "1.45 J/m²"}, "contact potential": {"bar": "missed, with an error in a change of 0.41 eV, against a bar of 0.30 and 0.82 for predicting no change", "least_change_taken_as_resolved": "0.45 eV"}}}, "warnings": ["Nothing tests how far the two crystals would react in time, or whether this interface could be grown. Other faces, endings or oxygen contents can give very different values."], "substrate": {"formula": "TaMoN", "space_group": "P4/nmm", "lattice_lengths_A": [3.072, 3.072, 7.81], "face": "(001)", "cells_in_the_ending": 1, "outer_planes_before_relaxing": "N, Ta at 0.3 Å, Mo at 2.2 Å", "on_the_relaxed_bare_face": "each element's outermost atom lies at a depth of 0.0 Å for N, 0.4 Å for Ta and 2.2 Å for Mo", "bare_work_function_eV": 2.73}, "film": {"formula": "CoSi", "space_group": "P2_13", "lattice_lengths_A": [4.376, 4.376, 4.376], "face": "(100)", "cells_in_the_ending": 1, "outer_planes_before_relaxing": "CoSi, CoSi at 0.9 Å, CoSi at 2.2 Å", "on_the_relaxed_bare_face": "each element's outermost atom lies at a depth of 0.0 Å for Si and 0.0 Å for Co", "note": "The lattice lengths are the unstrained crystal's, and the bare levels the strained film's.", "bare_work_function_eV": 4.6}, "fit": "1 cell of CoSi(100) on 2 of TaMoN(001), with [001] along [110], in 18.9 Å² and 48 atoms; the film is strained by −0.7% and −0.7% in the plane and +0.7% along its normal", "values": {"work_of_separation_J_per_m2": 2.61, "shortest_distance_across_A": 1.96, "contact_potential_eV": 1.87}, "standard_errors": {}, "definitions": {"work_of_separation_J_per_m2": "The energy to part the interface into two relaxed slabs, with the film still strained.", "shortest_distance_across_A": "The shortest distance between an atom of the substrate and one of the film.", "contact_potential_eV": "The film's work function less the substrate's, on the bare faces that join."}, "search": ["the learned potential PET-MAD, with D3's dispersion, relaxed 32 placings, and has a work of separation of 2.55 J/m² for this one", "TaMoN ends, before relaxing and in one cell of its face, in N, Ta at 0.3 Å, Mo at 2.2 Å", "CoSi ends, before relaxing and in one cell of its face, in CoSi, CoSi at 0.9 Å, CoSi at 2.2 Å", "CoSi is chiral, and the search may have laid it in either hand"], "other_endings": [], "bonding": "shortest distance across 1.96 Å (Si–N, the film's atom first); contacts within 1.17 times their covalent radii and 0.7 Å of both atoms' shortest: Si–N 5.3 per nm² at 1.96 Å, Co–N 5.3 per nm² at 2.06 Å, Co–Ta 10.6 per nm² at 2.62–2.95 Å, Si–Ta 5.3 per nm² at 3.10 Å", "structure": {"cell_A": [[3.072, 3.072, 0.0], [-3.072, 3.072, 0.0], [0.0, 0.0, 40.32]], "symbols": "N Ta Mo Mo Ta N N Ta Mo Mo Ta N N Ta Mo Mo Ta N N Ta Mo Mo Ta N Co Si Si Co Co Si Si Co Co Si Si Co Co Si Si Co Co Si Si Co Co Si Si Co", "substrate_atoms": 24, "positions_from_the_learned_potential_A": [[-0.0, 1.53, 6.54], [-1.54, 3.07, 6.9], [-0.0, 1.53, 8.73], [-1.54, 3.07, 10.22], [-0.0, 1.54, 12.05], [-1.54, 3.07, 12.39], [-0.0, 1.54, 14.31], [-1.54, 3.07, 14.64], [-0.0, 1.54, 16.48], [-1.53, 3.08, 17.97], [-0.03, 1.5, 19.98], [-1.56, 3.04, 20.15], [-0.0, 4.6, 6.54], [1.53, 3.07, 6.9], [-0.0, 4.6, 8.73], [1.53, 3.07, 10.22], [-0.0, 4.61, 12.05], [1.54, 3.07, 12.39], [-0.0, 4.61, 14.31], [1.54, 3.07, 14.64], [-0.0, 4.61, 16.49], [1.53, 3.07, 17.99], [-0.01, 4.59, 19.78], [1.52, 3.06, 20.14], [1.21, 4.5, 33.72], [0.24, 0.46, 33.78], [-0.37, 3.0, 33.13], [1.79, 2.04, 32.89], [-0.35, 1.17, 31.61], [0.6, 5.13, 31.63], [1.17, 2.64, 30.81], [-1.01, 3.59, 30.73], [1.17, 4.49, 29.47], [0.21, 0.53, 29.43], [-0.37, 3.02, 28.61], [1.82, 2.06, 28.56], [-0.36, 1.17, 27.28], [0.6, 5.14, 27.23], [1.18, 2.64, 26.42], [-1.0, 3.6, 26.38], [1.17, 4.49, 25.1], [0.22, 0.53, 25.05], [-0.37, 3.03, 24.23], [1.82, 2.06, 24.2], [-0.35, 1.19, 22.94], [0.58, 5.11, 22.81], [1.21, 2.75, 22.07], [-1.02, 3.62, 22.03]], "relaxed_positions_A": [[-0.0, 1.53, 6.54], [-1.54, 3.07, 6.9], [-0.0, 1.53, 8.73], [-1.54, 3.07, 10.22], [0.0, 1.54, 12.05], [-1.54, 3.07, 12.39], [0.0, 1.54, 14.31], [-1.54, 3.07, 14.64], [-0.0, 1.53, 16.48], [-1.53, 3.08, 17.98], [-0.03, 1.51, 20.0], [-1.57, 3.04, 20.15], [-0.0, 4.6, 6.54], [1.53, 3.07, 6.9], [-0.0, 4.6, 8.73], [1.53, 3.07, 10.22], [0.0, 4.61, 12.05], [1.54, 3.07, 12.39], [0.0, 4.61, 14.31], [1.54, 3.07, 14.64], [-0.0, 4.61, 16.49], [1.52, 3.06, 18.0], [-0.01, 4.6, 19.8], [1.53, 3.07, 20.16], [1.23, 4.51, 33.75], [0.26, 0.46, 33.82], [-0.35, 3.01, 33.17], [1.81, 2.04, 32.93], [-0.33, 1.17, 31.65], [0.62, 5.13, 31.66], [1.19, 2.65, 30.84], [-0.99, 3.6, 30.76], [1.19, 4.49, 29.5], [0.23, 0.53, 29.46], [-0.34, 3.03, 28.65], [1.84, 2.07, 28.6], [-0.33, 1.17, 27.31], [0.62, 5.14, 27.27], [1.2, 2.65, 26.45], [-0.98, 3.6, 26.4], [1.19, 4.5, 25.11], [0.24, 0.54, 25.06], [-0.35, 3.03, 24.25], [1.84, 2.07, 24.2], [-0.33, 1.21, 22.92], [0.6, 5.13, 22.8], [1.23, 2.78, 22.08], [-0.99, 3.64, 22.04]], "largest_force_eV_per_A": 0.038}, "run_times": ["structure search with the learned potential PET-MAD and D3 (48 atoms): 102 s on 16 vCPUs (AMD EPYC).", "r²SCAN+rVV10 relaxation of a slab in our DFT code, 3 runs (24 to 48 atoms): 33 to 67 s each on 16 vCPUs (AMD EPYC, Intel Xeon).", "r²SCAN+rVV10 single point of a slab in our DFT code, 3 runs (24 to 48 atoms): 32 to 89 s each on 16 vCPUs (Intel Xeon)."]}